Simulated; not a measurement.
{"series": "4 layers of BN", "what_changes": "the stacking", "about": "These values are gathered from the members' own records, and the series may have further members that aren't given here. A pair of members is compared in the methods that have both. The methods disagree on it if two put it in opposite orders, each by more than any stated margin, and it's otherwise too close to tell if one is within that margin. Signs are counted likewise. A percentage is null where the mean size is within the margin. Agreement between methods doesn't show that they're right.", "quantities": [{"quantity": "the potential's step, in mV", "methods_and_checks": ["Plane-wave PAW DFT in VASP, for free-standing layers with static nuclei, each in its method's own structure. Any values in HSE06 or the RPA are instead single points on the r²SCAN+rVV10 structures. Each layer's type of structure is assumed, and it may never have been made in that form. A stacking's letters are its planes' sites from the bottom, with capitals for the anions and a space between layers. A step is the electrostatic potential in the vacuum above less that below. r²SCAN+rVV10's steps are 10% off measured ones in bilayers and 20% in thicker stacks, for BN and dichalcogenides. It puts MoS₂'s above those of WS₂, MoSe₂ and WSe₂, where the one study of all four puts it lowest. Binding energies and gaps weren't checked against measurements. "], "members": [{"member": "Ab Ba Ab Ba", "r²SCAN+rVV10": 0.0, "LDA": 0.0, "HSE06-D3(BJ)": 0.0}, {"member": "Ab Ba Ac Ca", "r²SCAN+rVV10": 124.3, "LDA": 149.9, "HSE06-D3(BJ)": 117.9}, {"member": "Ab Bc Ab Ba", "r²SCAN+rVV10": -4.3, "LDA": -0.1, "HSE06-D3(BJ)": -4.3}, {"member": "Ab Bc Ab Bc", "r²SCAN+rVV10": 115.9, "LDA": 151.6, "HSE06-D3(BJ)": 109.6}, {"member": "Ab Bc Ca Ab", "r²SCAN+rVV10": 362.4, "LDA": 446.1, "HSE06-D3(BJ)": 343.3}, {"member": "Ab Bc Ca Ac", "r²SCAN+rVV10": 243.5, "LDA": 297.6, "HSE06-D3(BJ)": 230.6}, {"member": "Ab Bc Ca Bc", "r²SCAN+rVV10": 123.2, "LDA": 147.3, "HSE06-D3(BJ)": 116.8}, {"member": "Ab Bc Cb Ac", "r²SCAN+rVV10": 0.0, "LDA": 0.0, "HSE06-D3(BJ)": 0.0}, {"member": "Ab Bc Cb Ba", "r²SCAN+rVV10": 240.4, "LDA": 301.6, "HSE06-D3(BJ)": 227.5}, {"member": "Ab Bc Cb Bc", "r²SCAN+rVV10": 120.1, "LDA": 150.4, "HSE06-D3(BJ)": 113.6}, {"member": "Ab Ca Ab Ba", "r²SCAN+rVV10": 4.0, "LDA": -1.2, "HSE06-D3(BJ)": 3.9}, {"member": "Ab Ca Ab Bc", "r²SCAN+rVV10": 123.3, "LDA": 147.3, "HSE06-D3(BJ)": 116.9}, {"member": "Ab Ca Ac Ca", "r²SCAN+rVV10": -120.2, "LDA": -151.3, "HSE06-D3(BJ)": -113.8}, {"member": "Ab Ca Ac Cb", "r²SCAN+rVV10": 0.0, "LDA": 0.0, "HSE06-D3(BJ)": 0.0}, {"member": "Ab Ca Bc Cb", "r²SCAN+rVV10": -243.6, "LDA": -298.7, "HSE06-D3(BJ)": -230.7}], "agreement": {"margin": 2.0, "all methods": {"on_each_member's_sign": {"agree": 10, "disagree": 0, "too_close_to_tell": 5}, "on_each_pair's_order": {"agree": 84, "disagree": 5, "too_close_to_tell": 16}}, "LDA against r²SCAN+rVV10": {"on_each_member's_sign": {"agree": 10, "disagree": 0, "too_close_to_tell": 5}, "on_each_pair's_order": {"agree": 84, "disagree": 5, "too_close_to_tell": 16}, "mean_difference": 16.8, "mean_absolute_difference_as_percent_of_the_mean_size": 23.8, "mean_absolute_difference_in_changes_between_members_as_percent_of_their_mean_size": 24.0}, "HSE06-D3(BJ) against r²SCAN+rVV10": {"on_each_member's_sign": {"agree": 12, "disagree": 0, "too_close_to_tell": 3}, "on_each_pair's_order": {"agree": 99, "disagree": 0, "too_close_to_tell": 6}, "mean_difference": -3.85, "mean_absolute_difference_as_percent_of_the_mean_size": 5.3, "mean_absolute_difference_in_changes_between_members_as_percent_of_their_mean_size": 5.3}}}, {"quantity": "the binding energy per interface, in meV/Å²"}, {"quantity": "the gap, in eV", "methods_and_checks": ["Plane-wave PAW DFT in VASP, for free-standing layers with static nuclei, each in its method's own structure. Any values in HSE06 or the RPA are instead single points on the r²SCAN+rVV10 structures. Each layer's type of structure is assumed, and it may never have been made in that form. A stacking's letters are its planes' sites from the bottom, with capitals for the anions and a space between layers. A step is the electrostatic potential in the vacuum above less that below. r²SCAN+rVV10's steps are 10% off measured ones in bilayers and 20% in thicker stacks, for BN and dichalcogenides. It puts MoS₂'s above those of WS₂, MoSe₂ and WSe₂, where the one study of all four puts it lowest. Binding energies and gaps weren't checked against measurements. "], "members": [{"member": "Ab Ba Ab Ba", "r²SCAN+rVV10": 4.887, "LDA": 4.109, "HSE06": 5.612}, {"member": "Ab Ba Ac Ca", "r²SCAN+rVV10": 4.806, "LDA": 4.031, "HSE06": 5.539}, {"member": "Ab Bc Ab Ba", "r²SCAN+rVV10": 4.929, "LDA": 4.181, "HSE06": 5.664}, {"member": "Ab Bc Ab Bc", "r²SCAN+rVV10": 4.941, "LDA": 4.2, "HSE06": 5.678}, {"member": "Ab Bc Ca Ab", "r²SCAN+rVV10": 4.681, "LDA": 3.893, "HSE06": 5.425}, {"member": "Ab Bc Ca Ac", "r²SCAN+rVV10": 4.671, "LDA": 3.877, "HSE06": 5.411}, {"member": "Ab Bc Ca Bc", "r²SCAN+rVV10": 4.787, "LDA": 4.026, "HSE06": 5.532}, {"member": "Ab Bc Cb Ac", "r²SCAN+rVV10": 4.752, "LDA": 3.985, "HSE06": 5.489}, {"member": "Ab Bc Cb Ba", "r²SCAN+rVV10": 4.772, "LDA": 3.995, "HSE06": 5.508}, {"member": "Ab Bc Cb Bc", "r²SCAN+rVV10": 4.76, "LDA": 3.973, "HSE06": 5.493}, {"member": "Ab Ca Ab Ba", "r²SCAN+rVV10": 4.857, "LDA": 4.092, "HSE06": 5.589}, {"member": "Ab Ca Ab Bc", "r²SCAN+rVV10": 4.866, "LDA": 4.106, "HSE06": 5.602}, {"member": "Ab Ca Ac Ca", "r²SCAN+rVV10": 4.906, "LDA": 4.136, "HSE06": 5.633}, {"member": "Ab Ca Ac Cb", "r²SCAN+rVV10": 4.939, "LDA": 4.18, "HSE06": 5.668}, {"member": "Ab Ca Bc Cb", "r²SCAN+rVV10": 4.815, "LDA": 4.044, "HSE06": 5.551}], "agreement": {"margin": 0.01, "all methods": {"on_each_member's_sign": {"agree": 15, "disagree": 0}, "on_each_pair's_order": {"agree": 96, "disagree": 0, "too_close_to_tell": 9}}, "LDA against r²SCAN+rVV10": {"on_each_member's_sign": {"agree": 15, "disagree": 0}, "on_each_pair's_order": {"agree": 96, "disagree": 0, "too_close_to_tell": 9}, "mean_difference": -0.769, "mean_absolute_difference_as_percent_of_the_mean_size": 15.9, "mean_absolute_difference_in_changes_between_members_as_percent_of_their_mean_size": 16.4}, "HSE06 against r²SCAN+rVV10": {"on_each_member's_sign": {"agree": 15, "disagree": 0}, "on_each_pair's_order": {"agree": 97, "disagree": 0, "too_close_to_tell": 8}, "mean_difference": 0.735, "mean_absolute_difference_as_percent_of_the_mean_size": 15.2, "mean_absolute_difference_in_changes_between_members_as_percent_of_their_mean_size": 6.2}}}]}